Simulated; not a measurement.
{"step": "Rh(acac)(cod)* → Rh(cyclo[CH2CH2CHCHCH2CHCHCH])(acac)* + H*", "covered_by": "Zn*, 25 in the cell, or 15.9 a nm²", "abbreviations": {"acac": "acetylacetonate, C5H7O2", "cod": "1,5-cyclooctadiene, C8H12"}, "face": "Rh(111)", "about": "Part of a network of reactions for the thermal atomic layer deposition of Rh on itself. The slab was cut from the crystal at rev-vdW-DF2's lattice (a = 3.811 Å), and is 6.6 Å thick, with its lowest 50% of atoms held. In rev-vdW-DF2's tests of this slab with Cl, CO and an adatom, a finer k-mesh than the energies' moved an energy of adsorption by up to 0.01 eV (0.6%), a wider cell (where the site was the same) by 0.04 eV (2.1%), and more held layers by 0.06 eV (3.0%), where the percentages are of those energies' mean size. The clean slab has no moment in rev-vdW-DF2, but r²SCAN+rVV10 has a magnetic state that is 3 meV an atom lower, which isn't used.", "method": "Plane-wave PAW DFT in our DFT code. rev-vdW-DF2 made the structures and vibrations, from starts that learned potentials proposed, and r²SCAN+rVV10, optB88-vdW and RPBE are single points on those structures. optB88-vdW is close kin to rev-vdW-DF2, so their agreement shows little. RPBE has no dispersion, so it binds large fragments too weakly, to the slab and to each other. A star marks what is adsorbed. Energies are electronic, with no zero-point energy unless they say so. PET-MAD ran with D3 dispersion. The slab is Rh100, with its lowest 50 atoms held, in a cell of 1.57 nm² by 27.5 Å, with a dipole correction. Its k-mesh is 2×2 shifted for structures and 3×3 for energies, which are extrapolated from a Gaussian smearing of 0.2 eV. Each energy had a search for lower electronic states. rev-vdW-DF2's also tested for a magnet, and the other methods have spin only where it found one. In a bond or a structure the slab's atoms are marked (s) and the layer's (l), and z is from the slab's highest atom under the layer alone. Atoms count as bonded within 1.22 times the sum of their covalent radii plus 0.1 Å, and hollows of different stacking aren't told apart. Wavenumbers are with the slab held still, so by the reduced mass the stretch of a bond to one of its atoms is too low, by up to about half where that atom is much the lighter. The layer is held still too, so the stretch of a heavy atom's bond to one of its light atoms can be several times too low. The layer serves as the surface. Its atoms stay near their places in the lowest arrangement found in which all touch the slab, and none of the slab's moves by over about 1.8 Å. Each energy is taken against that layer alone. Whatever the equation names is added to the whole layer. Whether such a layer would form, or last at a process's temperature, isn't tested here. Each reactant and product is at its lowest found, in a cell of its own with the whole layer.", "the_layer_alone_in_rev-vdW-DF2": {"copies_by_their_bonds": {"Zn to 3 Rh": 25}, "contacts_of_bonding_length_between_copies": {"Zn–Zn": 75}}, "search": "The learned potential PET-MAD began 18 scans and 40 guesses with the bonds half made, and refined the lowest. DFT tried 3 of its lowest paths, and a lower one may exist. Moves between sites are taken to be faster than the step.", "known_errors": ["Against 15 barriers of small molecules on Ru, Rh, Ir and NiAl, derived from measurements (three are those of functionals that match molecular beams, one of them RPBE), the mean absolute error was 0.41 eV (46% of the mean size) in rev-vdW-DF2, 0.50 (55%) in r²SCAN+rVV10, 0.35 (39%) in optB88-vdW and 0.16 (18%) in RPBE. On average rev-vdW-DF2 put the 7 from the gas 0.56 eV (77%) too low, the 5 splittings on the surface 0.29 eV (31%) too low and the 3 recombinations 0.28 eV (22%) too high. In rev-vdW-DF2, 29 differences between them of over 0.2 eV (0.87 on average) were 58% off, and 86% had the right sign. So rev-vdW-DF2 missed our pass mark (0.2 eV and 25%, with differences under 50% off and 85% right in sign). RPBE met it. Trends between faces are barely tested. No measured case had a halogen, a precursor or a large ligand, or was on Mo or a silicide.", "In all 26 whole reactions that were checked against tabulated enthalpies (of metal halides, carbonyls and RuO₄), all four methods put the way from the gaseous precursor to the film too far uphill, by a mean 1.6 to 1.9 eV a molecule (47% to 57% of the mean size). Their spread doesn't show this error, and how it's shared among the steps is unknown.", "That check is of clean faces. Among spectators only two values were checked, water's binding among O on Ru and CO's barrier to burning among O on Rh (with 0.44 of a layer, against the measured 0.5), and the mean absolute error was 0.18 eV (20% of the mean size) in rev-vdW-DF2, 0.33 (37%) in r²SCAN+rVV10, 0.18 (21%) in optB88-vdW and 0.27 (30%) in RPBE. These are too few for a pass.", "A lower arrangement may exist. A fragment that is no step's reactant has seldom had such a start.", "Of 161 random states and tops on covered faces, a search twice as long from another seed found one lower by over 0.1 eV for 29 (18%), by 1.12 eV at most, and only a higher one for 25. It found one for 1 of the 2 that had none.", "In 14 random cases with no spin in the narrower cells, VASP's r²SCAN+rVV10 gave the saddles' heights over their two ends within 0.008 eV of this program's on average (1.0% of their mean size), and 0.04 eV at worst."], "outcome": "The top is a saddle that was converged on DFT's forces, with a negative curvature along its mode. DFT relaxations from its two sides gave the structures before and after it. Those could stop at 0.05 eV/Å, so either may be a shelf and no true minimum.", "top_above_the_reactants_eV": {"covered": {"rev-vdW-DF2": 1.59, "r²SCAN+rVV10": 1.48, "optB88-vdW": 1.6, "RPBE": 2.63, "range": "1.15 eV, 63% of their mean size (0.12 eV without RPBE)"}, "clean": {"rev-vdW-DF2": 0.74, "r²SCAN+rVV10": 0.71, "optB88-vdW": 0.89, "RPBE": 1.06}}, "top_above_the_free_molecule_eV": {"covered": {"rev-vdW-DF2": 0.76, "r²SCAN+rVV10": 0.44, "optB88-vdW": 0.51, "RPBE": 3.15, "range": "2.71 eV, 223% of their mean size (0.32 eV without RPBE)", "signs": "agree"}, "clean": {"rev-vdW-DF2": -1.95, "r²SCAN+rVV10": -2.67, "optB88-vdW": -1.85, "RPBE": 1.56}}, "rise_of_the_top_from_the_clean_face_eV": {"rev-vdW-DF2": 2.71, "r²SCAN+rVV10": 3.1, "optB88-vdW": 2.37, "RPBE": 1.59, "range": "1.51 eV, 62% of their mean size (0.73 eV without RPBE)", "signs": "agree"}, "rates": {"about": "By transition-state theory, at kT/h over the highest in free energy of the top and the two sides, with no tunnelling, diffusion or count of equivalent paths. Where two fragments meet, a constant is per site, and is to be multiplied by both coverages. The adsorbate's atoms vibrate harmonically on a rigid slab, with imaginary modes and those under 50 cm⁻¹ raised to that, which understates the entropy of what is loosely bound. They leave out the layer's own vibrations and the entropy of its arrangements. The products apart have no energy here, so no rise to them is counted.", "°C": [200, 300, 400], "forward": {"rev-vdW-DF2_zero_point_change_to_the_top_eV": -0.26, "rev-vdW-DF2_prefactor_over_the_top_at_300_°C_per_s": "8.5e+12", "log10_rate_constant_per_s": {"rev-vdW-DF2": [-1.4, 1.2, 3.1], "r²SCAN+rVV10": [-0.1, 2.2, 3.9], "optB88-vdW": [-1.4, 1.2, 3.1], "RPBE": [-12.4, -7.9, -4.7], "range": [12.3, 10.1, 8.6], "range_without_RPBE": [1.3, 1.0, 0.8]}}, "from_the_gas": {"about": "Of an ideal gas that is trapped at every collision, and then either leaves or takes this step, on 15 sites a nm².", "collisions_per_site_and_s_at_10_Pa": [4600.0, 4200.0, 3800.0], "log10_chance_per_collision": {"rev-vdW-DF2": [-11.1, -9.9, -9.0], "r²SCAN+rVV10": [-7.7, -7.1, -6.6], "optB88-vdW": [-8.5, -7.7, -7.1], "RPBE": [-36.6, -30.9, -26.9], "range": [28.9, 23.8, 20.3], "range_without_RPBE": [3.4, 2.8, 2.4]}}}, "in_rev-vdW-DF2": {"apart": {"Rh(acac)(cod)*": "no bond to the slab"}, "along_the_path": {"before": {"eV_against_the_top_on_the_structures_mesh": -1.46, "parting_C30–H31_Å": 1.1, "bonded": "Rh to 2 Zn; O to 1 Zn"}, "top": {"eV_against_the_top_on_the_structures_mesh": 0.0, "parting_C30–H31_Å": 1.61, "bonded": "Rh to 3 Zn; O to 1 Zn; H to 1 Zn"}, "after": {"eV_against_the_top_on_the_structures_mesh": -0.5, "parting_C30–H31_Å": 2.71, "bonded": "Rh to 3 Zn; O to 1 Zn; H to 2 Zn"}}, "at_the_top": {"bonds_to_the_slab_Å": {"Rh1–Zn(l)": [2.62, 2.63, 2.78], "O15–Zn(l)": [2.14], "H31–Zn(l)": [1.66]}, "own_bonds_Å": {"C2–C6": 1.51, "Rh1–O7": 2.23, "C6–O7": 1.26, "C6–C8": 1.43, "C8–C10": 1.39, "C10–C11": 1.5, "Rh1–O15": 2.28, "C10–O15": 1.31, "Rh1–C16": 2.17, "Rh1–C18": 2.15, "C16–C18": 1.42, "C18–C20": 1.51, "C20–C23": 1.53, "Rh1–C26": 2.12, "C23–C26": 1.55, "C26–C28": 1.47, "C28–C30": 1.37, "C16–C33": 1.51, "C30–C33": 1.51}, "bader_charge_e": -0.69, "bader_charges_e": {"Rh1": 0.33, "C2": -0.0, "C6": 0.82, "O7": -1.12, "C8": -0.08, "C10": 0.68, "C11": 0.0, "O15": -1.15, "C16": -0.08, "C18": -0.09, "C20": 0.05, "C23": 0.05, "C26": -0.08, "C28": -0.04, "C30": -0.05, "C33": 0.05}, "work_function_eV": {"the_layer_alone": 4.65, "with_it": 3.96}, "wavenumbers_cm-1": "526i 31 35 42 51 73 78 88 95 107 109 121 147 160 165 180 204 212 224 252 268 282 321 365 376 402 406 423 478 506 518 536 582 589 618 635 644 671 771 781 790 802 819 831 856 872 890 916 920 953 986 990 991 997 1003 1007 1018 1054 1081 1141 1156 1165 1179 1192 1212 1222 1234 1264 1288 1313 1318 1332 1339 1340 1362 1369 1403 1404 1404 1417 1420 1428 1434 1442 1489 1553 1559 2875 2896 2905 2908 2916 2918 2927 2966 2968 2974 2988 2993 2999 3010 3037 3052 3052 3083", "structure_Å": "Rh1 0.00 0.00 4.35; C2 -3.01 -3.00 5.88; H3 -3.91 -3.25 5.29; H4 -2.28 -3.81 5.79; H5 -3.33 -2.89 6.93; C6 -2.41 -1.70 5.38; O7 -1.25 -1.77 4.87; C8 -3.20 -0.52 5.54; H9 -4.10 -0.64 6.14; C10 -2.96 0.76 5.06; C11 -3.86 1.88 5.49; H12 -3.26 2.64 6.01; H13 -4.67 1.54 6.15; H14 -4.30 2.38 4.61; O15 -2.00 1.11 4.24; C16 0.76 1.75 5.39; H17 0.21 2.61 4.99; C18 0.04 0.92 6.29; H19 -0.99 1.19 6.52; C20 0.73 0.06 7.33; H21 0.09 -0.08 8.21; H22 1.65 0.56 7.69; C23 1.08 -1.29 6.70; H24 1.85 -1.82 7.29; H25 0.19 -1.93 6.67; C26 1.59 -1.09 5.25; H27 1.65 -2.09 4.78; C28 2.91 -0.44 5.20; H29 3.76 -1.11 5.00; C30 3.21 0.90 5.26; H31 3.40 1.23 3.70; H32 4.26 1.16 5.41; C33 2.24 2.02 5.56; H34 2.41 2.34 6.61; H35 2.52 2.89 4.94; Zn(l) 1.59 -0.82 2.23; Zn(l) 0.39 1.51 2.24; Zn(l) -1.04 -0.89 2.12; Zn(l) -2.40 1.54 2.19; Zn(l) 3.06 1.57 2.11"}}, "notes": ["Rh(acac)(cod)* is bound differently on the clean face (Rh to 2 Rh; C to 1 Rh (×3); O to 1 Rh (×2)), so the two faces' values are of unlike states.", "Rh(acac)(cod)* is taken as it lands from the gas, with no full bond from its Rh to the slab. A form with one may be much lower, and may be the one in which it lands on another face.", "In RPBE the reactant lies above the free molecule at this structure, so barriers and rates from that state mean little there."], "run_times": ["a search for a fragment's layers with the learned potential PET-MAD (133 atoms): 1,267 s on 16 vCPUs (AMD EPYC).", "anneals by molecular dynamics, and relaxations with a learned potential, and not DFT (125 atoms): 46 s on one shared H100.", "relaxations with a learned potential, and not DFT (125 atoms): 1 s on one shared H100.", "rev-vdW-DF2 relaxation of a slab in our DFT code, 2 runs (125 atoms): 81 to 326 s each on 16 vCPUs (AMD EPYC, Intel Xeon).", "rev-vdW-DF2 single point on a slab in our DFT code, with a search for lower electronic states, 2 runs (125 atoms): 76 to 1,371 s each on 16 vCPUs (AMD EPYC, Intel Xeon).", "a search for a fragment's poses with the learned potential PET-MAD (160 atoms): 2,868 s on 16 vCPUs (Intel Xeon).", "a search for a step's saddles with the learned potential PET-MAD (160 atoms): 2,247 s on 16 vCPUs (Intel Xeon).", "rev-vdW-DF2 search for a saddle and its ends in our DFT code, with the learned potential PET-MAD choosing the steps (160 atoms): 3,490 s on 16 vCPUs (AMD EPYC).", "a run of our DFT code that needed more memory, 2 runs (125 to 160 atoms): 324 to 767 s each on 16 vCPUs (AMD EPYC, Intel Xeon).", "rev-vdW-DF2 single point on a slab in our DFT code, with a search for lower electronic states, 2 runs (125 to 160 atoms): 651 to 698 s each on 32 vCPUs (AMD EPYC).", "r²SCAN+rVV10 single point on a slab in our DFT code, with a search for lower electronic states, 2 runs (125 to 160 atoms): 414 to 535 s each on 16 vCPUs (AMD EPYC).", "optB88-vdW single point on a slab in our DFT code, with a search for lower electronic states, 2 runs (125 to 160 atoms): 171 to 410 s each on 16 vCPUs (Intel Xeon).", "RPBE single point on a slab in our DFT code, with a search for lower electronic states, 2 runs (125 to 160 atoms): 95 to 165 s each on 16 vCPUs (AMD EPYC).", "rev-vdW-DF2 force constants of an adsorbate by finite differences in our DFT code, 6 runs (160 atoms): 1,350 to 3,826 s each on 16 vCPUs (AMD EPYC, Intel Xeon)."]}